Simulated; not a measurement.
{"formula": "Li2C6H4O8S2·2H2O", "space_group": "P-1", "property": "electric field gradients and quadrupole couplings", "method": {"name": "r²SCAN+rVV10", "program": "dft", "known_error": "In our tests on 74 crystals, 83 quadrupole couplings of various elements lay typically 10% from the measured ones, and within 25% four times in five, though small ones can be far off."}, "notes": ["The gradients are for atoms at rest. Vzz is the tensor's principal value of largest size. A coupling is the size of eQVzz/h, for the isotope's tabulated quadrupole moment Q (Stone, IAEA, INDC(NDS)-0833, 2021). A site's number counts its element's sites in the structure's order.", "Our tests had no ²H. Where water or a CH₃, NH₃ or NH₄ group turns, a measured coupling is an average, and can be far smaller.", "The remaining notes are on the crystal's structure and ground state.", "The gap in r²SCAN+rVV10 is typically 20 to 30% too narrow, by our tests."], "caution": "Some of these results are doubtful; see the notes after them.", "values": {"sites": {"Li": {"Vzz_1e21_V_per_m2": 0.047, "asymmetry": 0.53, "Vzz_axis": "towards a neighbouring O", "isotope": "7Li", "quadrupole_coupling_size_MHz": 0.045, "highest_NQR_line_MHz": 0.024}, "H1": {"Vzz_1e21_V_per_m2": 3.63, "asymmetry": 0.11, "isotope": "2H", "quadrupole_coupling_size_MHz": 0.251, "highest_NQR_line_MHz": 0.195}, "H2": {"Vzz_1e21_V_per_m2": 3.36, "asymmetry": 0.12, "isotope": "2H", "quadrupole_coupling_size_MHz": 0.232, "highest_NQR_line_MHz": 0.181}, "H3": {"Vzz_1e21_V_per_m2": 2.86, "asymmetry": 0.07, "isotope": "2H", "quadrupole_coupling_size_MHz": 0.197, "highest_NQR_line_MHz": 0.151}, "H4": {"Vzz_1e21_V_per_m2": 2.91, "asymmetry": 0.18, "isotope": "2H", "quadrupole_coupling_size_MHz": 0.201, "highest_NQR_line_MHz": 0.16}, "C1": {"Vzz_1e21_V_per_m2": 2.18, "asymmetry": 0.25}, "C2": {"Vzz_1e21_V_per_m2": -1.7, "asymmetry": 0.16}, "C3": {"Vzz_1e21_V_per_m2": -2.94, "asymmetry": 0.29}, "O1": {"Vzz_1e21_V_per_m2": -12.8, "asymmetry": 0.79, "isotope": "17O", "quadrupole_coupling_size_MHz": 7.93, "highest_NQR_line_MHz": 2.17}, "O2": {"Vzz_1e21_V_per_m2": 12.8, "asymmetry": 0.15, "isotope": "17O", "quadrupole_coupling_size_MHz": 7.9, "highest_NQR_line_MHz": 2.36}, "O3": {"Vzz_1e21_V_per_m2": 12.3, "asymmetry": 0.12, "isotope": "17O", "quadrupole_coupling_size_MHz": 7.63, "highest_NQR_line_MHz": 2.28}, "O4": {"Vzz_1e21_V_per_m2": 12.7, "asymmetry": 0.15, "isotope": "17O", "quadrupole_coupling_size_MHz": 7.86, "highest_NQR_line_MHz": 2.35}, "O5": {"Vzz_1e21_V_per_m2": 14.8, "asymmetry": 0.83, "isotope": "17O", "quadrupole_coupling_size_MHz": 9.15, "highest_NQR_line_MHz": 2.49}, "S": {"Vzz_1e21_V_per_m2": 1.57, "asymmetry": 0.73, "isotope": "33S", "quadrupole_coupling_size_MHz": 2.64, "highest_NQR_line_MHz": 1.43}}}, "structure": {"cell": {"a": 4.686, "b": 7.057, "c": 8.341, "alpha": 92.62, "beta": 95.51, "gamma": 101.29}, "sites": [["Li", "2i", 0.1804, 0.3529, 0.4726], ["H", "2i", 0.0032, 0.0753, 0.2818], ["H", "2i", 0.2344, 0.9757, 0.6078], ["H", "2i", 0.3348, 0.8078, 0.9541], ["H", "2i", 0.3718, 0.7324, 0.6853], ["C", "2i", 0.4065, 0.6729, 0.9729], ["C", "2i", 0.4048, 0.5984, 0.1241], ["C", "2i", 0.5022, 0.5744, 0.8471], ["O", "2i", 0.11, 0.8623, 0.6471], ["O", "2i", 0.0796, 0.5903, 0.3586], ["O", "2i", 0.1892, 0.8893, 0.2162], ["O", "2i", 0.4387, 0.2068, 0.5987], ["O", "2i", 0.5074, 0.641, 0.6972], ["S", "2i", 0.298, 0.7291, 0.2853]], "relaxed_in": "r²SCAN+rVV10", "starting_structure": "a measured one from the Crystallography Open Database"}, "ground_state": {"method": "r²SCAN+rVV10", "program": "dft", "energy_above_hull_meV_per_atom": 126, "magnetic_order": "none"}, "notes_on_the_results": {"notes": ["Where the asymmetry is near 1, Vzz's sign and axis say little."]}, "run_times": {"this_property": ["r²SCAN+rVV10 single point with electric field gradients (28 atoms, 160 k-points): 13 s on 16 vCPUs (AMD EPYC)."]}}